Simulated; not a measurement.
{"formula": "IrPdP", "space_group": "P4/nmm", "property": "Mössbauer parameters", "of": {"nucleus": "193Ir"}, "method": {"name": "r²SCAN", "program": "dft", "known_error": "These runs use's own PAW data, which differ from the ground state's."}, "notes": ["Spin–orbit coupling is left out, which can move the gradients at and beside Ir. In our tests it moved some heavy elements' by next to nothing, and Bi's in Bi₂Se₃ by over half."], "values": {"sites": {"Ir": {"isomer_shift_mm_per_s": -0.77, "quadrupole_splitting_mm_per_s": 0.93, "Vzz_1e21_V_per_m2": 6.03, "asymmetry": 0, "Vzz_axis": "along c"}}}, "structure": {"origin_choice": 2, "cell": {"a": 3.871, "c": 5.939}, "sites": [["Ir", "2a", 0.75, 0.25, 0], ["Pd", "2c", 0.25, 0.25, 0.3957], ["P", "2c", 0.25, 0.25, 0.7724]], "relaxed_in": "r²SCAN", "starting_structure": "a guess, made by putting other elements into another crystal's structure, and relaxing or resizing it with learned potentials"}, "ground_state": {"method": "r²SCAN", "program": "dft", "energy_above_hull_meV_per_atom": 18, "magnetic_order": "none"}, "notes_on_the_results": {"notes": ["The parameters are for atoms at rest. Velocities are for the γ ray of 73 keV. The splitting has the sign of eQVzz, for the ground level's tabulated quadrupole moment Q of +751 mb (Stone, IAEA, INDC(NDS)-0833, 2021).", "By Löwdin's projections in the DFT code, Ir's d orbitals hold 8.11 electrons, and dxy + dx²−y² − (dxz + dyz)/2 − dz² is −0.21, with z along the axis of Vzz. These counts move charge from anions to cations, so they compare only between sites with like neighbours, and to about 0.03 electron. A positive imbalance makes Vzz more positive, but uneven p orbitals, which aren't counted, often outweigh it.", "The isomer shift is against Ir metal, from the density at the nucleus by a straight line that is fitted to the measured shifts of 7 sites. So few sites make the known error itself unsure, and five of them are complex ions, which we calculated in salts of our own choice."]}, "run_times": {"this_property": ["r²SCAN single point with electric field gradients (6 atoms, 4,356 k-points): 63 s on 4 vCPUs (Intel Xeon).", "r²SCAN single point with electric field gradients on a coarser k-mesh as a check (6 atoms, 2,016 k-points): 36 s on 4 vCPUs (Intel Xeon).", "r²SCAN single point (6 atoms, 972 k-points): 12 s on 4 vCPUs (AMD EPYC).", "Together these used 7.4 vCPU-minutes."]}}